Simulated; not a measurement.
{"formula": "SrAgAl4", "space_group": "Cmcm", "property": "relaxed structure and formation energy", "method": {"name": "r²SCAN", "program": "dft", "known_error": "On alloys and other crystals with few anions or none in our tests, it missed measured formation enthalpies by 0.05 eV per atom and volumes by 1.5% on average. Its competing phases and elements may have used any of our builds. Put on one zero, their energies agreed within 0.13 meV per atom in nine of ten, but about one magnetic run in fifty ended in another state."}, "notes": ["A learned potential took the relaxation's first steps, and DFT finished it. No distortion of lower symmetry was looked for, except any that an order of spins or orbitals brings, so the crystal may be unstable against one.", "The hull is built from a list of measured and predicted phases of these elements, in the same method. Most of those were relaxed by a learned potential and then loosely by DFT, which in a few left the potential's cell as it was.", "In our tests the cohesive energies of 22 transition metals missed by 0.4 eV per atom on average, and a compound carries its elements' errors in proportion.", "The states at the Fermi level are averaged over about 0.1 eV.", "A label such as Al1 counts that element's sites, in the structure's order.", "The formation energy is relative to fcc Sr (ferromagnetic in r²SCAN, unlike the real metal; the moments lower that metal by about 8 meV per Sr atom), fcc Ag and fcc Al.", "Our list of phases has no other structure of this formula, so none was compared."], "values": {"formation_energy_eV_per_atom": -0.15, "energy_above_hull_meV_per_atom": 112, "cohesive_energy_eV_per_atom": 3.32, "band_gap_eV": 0.0, "states_at_fermi_level_per_eV_per_atom": 0.23, "unenhanced_sommerfeld_coefficient_mJ_per_K2_per_mol_of_atoms": 0.54, "density_g_per_cm3": 4.09, "volume_Å3_per_atom": 20.51, "magnetic_order": "none", "dimensions_of_bonding": 3, "is_polar": false, "nearest_neighbours_Å": {"Ag–Al": 2.55, "Al–Al": 2.68, "Sr–Al": 3.07}, "neighbours": {"Sr": "13 Al at 3.07 to 3.60 Å and 2 Ag at 3.27 Å", "Ag": "7 Al (1 at 2.55, 2 at 2.66 and 4 at 2.69 Å) and 2 Sr at 3.27 Å", "Al1": "6 Al (2 at 2.86 and 4 at 3.01 Å) and 4 Sr at 3.40 Å", "Al2": "1 Ag at 2.55 Å, 8 Al (4 at 3.01 and 4 at 3.07 Å) and 3 Sr (1 at 3.07 and 2 at 3.60 Å) [distorted cuboctahedron]", "Al3": "3 Ag (1 at 2.66 and 2 at 2.69 Å), 6 Al at 2.68 to 3.34 Å and 3 Sr (2 at 3.20 and 1 at 3.54 Å)"}, "lowest_mixture_of_other_formulas": [{"formula": "Sr2AgAl7", "space_group": "P4mm", "share_of_atoms": 0.556, "formation_energy_eV_per_atom": -0.29, "structure_is_by_analogy": true}, {"formula": "SrAg2Al3", "space_group": "P6/mmm", "share_of_atoms": 0.333, "formation_energy_eV_per_atom": -0.302, "structure_is_from": "Alexandria"}, {"formula": "Al", "share_of_atoms": 0.111}], "energy_above_that_mixture_meV_per_atom": 112}, "structure": {"cell": {"a": 4.356, "b": 16.109, "c": 7.015}, "sites": [["Sr", "4c", 0, 0.3795, 0.25], ["Ag", "4c", 0, 0.7281, 0.25], ["Al", "4a", 0, 0, 0], ["Al", "4c", 0, 0.5699, 0.25], ["Al", "8f", 0, 0.1759, 0.0592]], "relaxed_in": "r²SCAN", "before_relaxation": {"source": "a calculated one from the Alexandria database", "space_group": "Cmcm", "cell": {"a": 4.386, "b": 16.226, "c": 7.032}, "sites": [["Sr", "4c", 0, 0.3799, 0.25], ["Ag", "4c", 0, 0.7282, 0.25], ["Al", "4a", 0, 0, 0], ["Al", "4c", 0, 0.569, 0.25], ["Al", "8f", 0, 0.1743, 0.0589]]}}, "notes_on_the_results": {"notes": ["No moments survive from a start with parallel spins.", "Its electrons could fill whole bands, but these overlap the next by at least 1.99 eV."]}, "run_times": {"relaxation_and_ground_state": ["The learned potential PET-MAD, first guess at the structure, which DFT may not use (12 atoms): 16 s on 4 vCPUs (AMD EPYC).", "r²SCAN single point, 3 runs (12 atoms): from 14 s (160 k-points, light settings) to 23 s (160 k-points, spin-polarised, light settings) on 4 vCPUs (Intel Xeon), summing to 52 s.", "r²SCAN single point (12 atoms, 360 k-points): 9 s on 16 vCPUs (Intel Xeon).", "r²SCAN relaxation, 2 runs (12 atoms): 8 s (360 k-points, 4 steps) and 10 s (162 k-points, 5 steps) on 16 vCPUs (Intel Xeon).", "r²SCAN single point with band energies (12 atoms, 200 k-points, bands at 175 k-points): 13 s on 16 vCPUs (Intel Xeon).", "Together these used 15 vCPU-minutes."]}}